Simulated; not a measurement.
{"formula": "Ti2VPtC", "space_group": "P4/mmm", "property": "orbital make-up of the electronic states", "method": {"name": "r²SCAN, with Löwdin's projections of the states", "program": "our DFT code", "known_error": "In our tests on 61 crystals, our DFT code and VASP agreed within 0.05 eV on a centre and 1 point on a share nine times in ten, but another choice of orbitals often changes a share by 10 to 60% of itself, and typically moves a centre by 0.1 eV, or by 0.3 for an early metal's d and 0.7 for a metal's p."}, "notes": ["Our DFT code projects the states on free atoms' orbitals, made orthogonal by Löwdin's method, and our own script averages over energy, so counts and shares are approximate.", "A shell's centre is the mean energy of the middle 80% of its filled states, over all its element's atoms, and its marks are the means around their 10% and 90% points. Its count includes its share of the bonds, so a formally empty shell has one too.", "Energies are from the Fermi level, and states are counted down to −12 eV, or −17 for Ti 3d, V 3d and C 2p. A shell may have gaps between its marks, so its centre is a mean and needn't be a level. Weight in a distant band can pull a mark far out, and the centre too.", "Densities of states are of both spins, and are converged to about 5%, except beside narrow peaks and in dips. Those at the Fermi level are averaged over about 0.1 eV, so beside a steep edge they take in its tail.", "The rest of the states lies in shells that aren't named, such as most elements' outer s, or in no orbital, as between the atoms. Most metals' empty p shells aren't projected on, so their neighbours' counts and shares take in part of that weight.", "These states are calculated without spin–orbit coupling, which would split Pt 5d.", "The remaining notes are on the crystal's structure and ground state.", "r²SCAN can give a metal moments that are too large, or that the real one lacks, and can choose the wrong order."], "structure": {"cell": {"a": 4.163, "c": 3.925}, "sites": [["Ti", "2e", 0, 0.5, 0.5], ["V", "1a", 0, 0, 0], ["Pt", "1c", 0.5, 0.5, 0], ["C", "1b", 0, 0, 0.5]], "relaxed_in": "r²SCAN", "starting_structure": "a calculated one from the Alexandria database"}, "values": {"filled_shells": {"Ti 3d": {"electrons_per_atom": 2.8, "centre_eV": -2.22, "lower_mark_eV": -5.5, "upper_mark_eV": -0.3}, "V 3d": {"electrons_per_atom": 3.8, "centre_eV": -1.86, "lower_mark_eV": -5.0, "upper_mark_eV": -0.3}, "Pt 5d": {"electrons_per_atom": 8.9, "centre_eV": -3.41, "lower_mark_eV": -4.3, "upper_mark_eV": -2.0}, "C 2p": {"electrons_per_atom": 3.4, "centre_eV": -3.75, "lower_mark_eV": -5.6, "upper_mark_eV": -1.9}}, "states_at_the_fermi_level_per_eV_per_atom": 0.52, "mean_states_per_eV_per_atom_in_ranges_from_the_fermi_level": {"−1.5 to 0 eV": 0.84, "−0.3 to 0 eV": 0.76, "0 to 0.3 eV": 0.39, "0 to 1.5 eV": 0.68}, "shares_at_the_fermi_level_percent": {"Ti 3d": 44, "V 3d": 25, "Pt 5d": 10, "C 2p": 1, "the rest": 20}, "states_at_the_fermi_level_per_eV_per_atom_of_its_element": {"Ti 3d": 0.58, "V 3d": 0.64, "Pt 5d": 0.25, "C 2p": 0.038}}, "ground_state": {"method": "r²SCAN", "program": "our DFT code", "energy_above_hull_meV_per_atom": 70, "magnetic_order": "antiferromagnetic"}, "notes_on_the_results": {"notes": ["Within 1.5 eV of the Fermi level the density of states, per eV and atom and averaged over about 0.1 eV, is highest (1.53) at −0.70 eV. It stays above half of that from −0.93 to −0.18 eV. Within 1.5 eV of the Fermi level it is lowest (0.33) at +0.20 eV."]}, "run_times": {"this_property": ["Our DFT code, r²SCAN single point with density of states (10 atoms, 9×9×9 k-mesh, 16×16×16 k-mesh for the density of states, spin-polarised): 54 s on 16 vCPUs (AMD EPYC)."]}}